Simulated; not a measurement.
{"material": "amorphous Al₃₂La₃₁Si₂₅Zr₁₂ oxide", "nominal_atomic_percent": {"Al": 11.92, "La": 11.55, "O": 62.76, "Si": 9.31, "Zr": 4.47}, "how_its_cells_were_made": "The learned potential PET-MAD-S 1.6 cooled 6 melts of about 102 atoms (starting temperature 3800 to 4300 K) at 84 to 94 K/ps, with its pressure corrected to DFT's, to 45% of their starting temperature, and then to 300 K in a few ps. VASP, in r²SCAN+rVV10 without spin, then relaxed each glass's atoms and volume at 0 K. Springs kept the hot anions from pairing. So fast a quench leaves more disorder than a real glass has, and the composition may really crystallise or unmix.", "cell": "Number 1 of 6. One cell's values scatter about the glass's.", "atoms_in_the_cell": {"Al": 12, "La": 12, "O": 64, "Si": 9, "Zr": 5}, "structure": {"method": "A learned potential's quench, last relaxed in r²SCAN+rVV10 by our DFT code.", "cubic_cell_side_angstrom": 11.186, "positions_angstrom": {"Al": [[5.95, 7.77, 5.53], [0.49, 7.91, 9.84], [5.6, 10.39, 0.96], [10.28, 3.47, 4.0], [2.45, 5.23, 10.88], [10.31, 9.16, 5.1], [1.09, 10.82, 11.01], [11.06, 5.62, 5.54], [8.77, 6.57, 9.82], [8.52, 11.08, 0.75], [4.21, 1.5, 4.43], [7.67, 0.97, 7.98]], "La": [[7.09, 10.5, 4.22], [6.48, 8.98, 8.92], [3.31, 1.88, 10.92], [10.69, 4.65, 1.17], [10.18, 8.41, 1.49], [2.78, 7.11, 7.41], [1.79, 10.96, 7.87], [3.37, 8.38, 10.77], [5.72, 5.03, 9.32], [0.51, 0.52, 3.04], [6.6, 2.9, 2.14], [8.11, 6.01, 3.98]], "O": [[3.89, 3.2, 4.73], [8.52, 6.61, 1.71], [5.75, 1.26, 3.6], [9.04, 8.6, 6.14], [0.13, 10.28, 6.03], [9.98, 3.41, 10.57], [10.04, 10.82, 1.56], [10.26, 6.91, 10.62], [9.41, 10.51, 4.38], [9.67, 6.08, 6.46], [10.48, 5.31, 3.92], [4.4, 9.67, 4.23], [6.91, 8.18, 4.16], [7.17, 6.75, 6.31], [6.45, 5.06, 0.97], [0.07, 3.88, 5.79], [1.43, 0.88, 0.98], [2.74, 1.4, 3.43], [3.26, 4.2, 9.67], [7.27, 7.08, 10.64], [1.07, 3.89, 8.22], [2.92, 2.02, 8.38], [1.79, 4.04, 0.81], [7.2, 10.38, 1.74], [4.73, 7.36, 8.88], [3.48, 7.65, 2.76], [3.29, 4.62, 7.14], [4.2, 0.46, 5.89], [9.72, 3.42, 7.84], [6.45, 0.39, 9.12], [5.47, 9.36, 10.77], [5.92, 5.02, 3.82], [11.1, 0.07, 9.77], [10.75, 8.1, 3.81], [10.53, 8.9, 8.86], [0.45, 3.09, 2.89], [0.67, 6.7, 1.81], [8.74, 10.03, 10.5], [4.52, 6.76, 5.68], [3.81, 6.09, 0.38], [5.9, 7.35, 1.79], [4.27, 3.62, 1.87], [7.87, 2.34, 9.1], [3.04, 9.37, 6.56], [0.21, 1.57, 7.08], [9.09, 11.06, 8.12], [1.25, 6.67, 5.53], [5.69, 9.38, 6.38], [0.85, 9.06, 0.1], [8.73, 3.71, 3.04], [2.65, 10.93, 10.12], [1.89, 8.65, 8.85], [2.77, 5.37, 3.39], [1.62, 6.47, 10.0], [8.37, 7.48, 8.41], [8.24, 4.94, 9.42], [7.8, 1.45, 0.29], [5.41, 0.83, 0.31], [5.68, 2.9, 10.31], [7.77, 0.87, 6.25], [1.86, 9.41, 3.27], [4.05, 10.02, 1.7], [10.12, 1.83, 4.59], [5.99, 4.26, 7.15]], "Si": [[7.04, 6.58, 0.98], [3.45, 9.26, 2.97], [9.88, 10.27, 9.33], [2.68, 3.6, 8.25], [4.27, 10.05, 5.83], [9.02, 3.5, 9.31], [8.63, 7.24, 6.85], [6.54, 1.52, 10.38], [0.0, 3.15, 7.25]], "Zr": [[1.51, 7.16, 3.49], [2.53, 3.42, 2.9], [4.59, 5.8, 2.24], [9.83, 0.56, 6.04], [4.86, 4.7, 5.68]]}}, "density": {"method": "The volume that VASP's r²SCAN+rVV10 gave after the learned potential's quench.", "known_error": "It was 4% from the measured density (root mean square) in 45 oxide glasses and dense films.", "g_per_cm3": 4.42}, "thermal_conductivity": {"method": "Calculated by the harmonic theory of Allen and Feldman, in r²SCAN+rVV10 without spin, by our plane-wave PAW DFT code. That relaxed the cell's atoms again at its volume, to 0.003 eV/Å, and found its force constants by perturbation theory, at 500 eV and Γ. They were interpolated to 4×4×4 wavevectors, with the long-ranged forces of the Born charges. A mode's diffusivity sums its couplings to the others by the heat flux, and we gave that sum's delta function a Gaussian's standard deviation of 1.2 meV, which is four spacings of the lower half of the modes. The modes have Bose–Einstein statistics, and the structure is frozen at every temperature. Anharmonicity, the long free paths of sound waves, any electrons' heat and a film's interfaces are left out.", "known_error": "It usually reads low, and it failed its check on films. For about 55 bulk oxide glasses at room temperature, it gave a median 0.8 of the measured value, and 0.65 to 1.1 for eight in ten. About a quarter of those were measured as diffusivities, which we multiplied by our own heat capacities. For 19 oxide and nitride films the median was 0.8 too, but that range was 0.5 to 1.6, and it predicted the changes between one laboratory's films no better than assuming none. In–Zn and In–Ga–Zn oxides read 0.45 to 0.75, and no oxide of Hf or Zr could be checked. Other temperatures are nearly unchecked, and the cold values can be much lower still, as Si₃N₄'s was at 100 K.", "cautions": ["Some of these results are doubtful; see the notes after them."], "at_300_k_w_per_m_k": 0.729, "along_x_y_and_z_at_300_k_w_per_m_k": [0.731, 0.76, 0.696], "by_temperature_w_per_m_k": {"100 K": 0.375, "150 K": 0.513, "200 K": 0.611, "250 K": 0.68, "300 K": 0.729, "400 K": 0.792, "500 K": 0.827, "600 K": 0.849}, "notes_on_the_results": {"cautions": ["In this cell, some interpolated modes away from Γ are imaginary, and are left out."]}}, "dielectric_response": {"method": "Perturbation theory in r²SCAN+rVV10 by our DFT code, on a shifted 2×2×2 mesh, with the ions' part from the harmonic modes at Γ. One soft mode can dominate that part in a cell.", "known_error": "These weren't themselves checked against measurements. In 356 oxide cells both constants were a median 2% above those of a method in VASP, whose static constant erred by about 25% against measured oxides. That one was 1.6 to 1.8 times too high for five of nine films with much La or Zr, and only 0.4 to 0.6 of the four highest measured constants, those of Nb₂O₅, SrTa₂O₆, LaLuO₃ and a bismuth borate.", "electronic_dielectric_constant": 3.33, "static_dielectric_constant": 14.0, "mean_born_charges_e": {"Al": 2.7, "La": 4.01, "O": -2.07, "Si": 3.25, "Zr": 4.49}}, "run_times": ["r²SCAN+rVV10 relaxation, perturbation theory with a field and Allen–Feldman sums in our DFT code (102 atoms): 550 s on 16 vCPUs (AMD EPYC)."]}